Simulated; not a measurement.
{"series": "CH2CHCH* → CH2CCH* + H*, on the clean faces of conductors", "what_changes": "the face", "about": "These values are gathered from the members' own records, and the series may have further members that aren't given here. A pair of members is compared in the methods that have both. The methods disagree on it if two put it in opposite orders, each by more than any stated margin, and it's otherwise too close to tell if one is within that margin. Signs are counted likewise. A percentage is null where the mean size is within the margin. Agreement between methods doesn't show that they're right.", "quantities": [{"quantity": "the reaction's energy, in eV", "methods_and_checks": ["Plane-wave PAW DFT. rev-vdW-DF2 made the structures and vibrations, from starts that learned potentials proposed, and r²SCAN+rVV10, optB88-vdW and RPBE are single points on those structures. optB88-vdW is close kin to rev-vdW-DF2, so their agreement shows little, and RPBE has no dispersion, so it binds large fragments too weakly. A star marks what is adsorbed. Each fragment is alone in its cell on a clean face, where a film that grows is crowded and rough. Energies are electronic, with no zero-point energy unless they say so. Against 9 binding energies of H, O and small molecules on Ru, Rh and Ir, derived from measurements, the mean absolute error was 0.33 eV (29% of the mean size) in rev-vdW-DF2, 0.49 (43%) in r²SCAN+rVV10, 0.33 (29%) in optB88-vdW and 0.29 (25%) in RPBE. In rev-vdW-DF2, all of them were too strong. RPBE's error is mostly that of NH₃ and two alkanes, which it binds too weakly or not at all. In rev-vdW-DF2, 7 differences between them of over 0.2 eV (0.61 on average) were 25% off, and 100% had the right sign. So rev-vdW-DF2 missed our pass mark (0.2 eV and 25%, with differences under 50% off and 85% right in sign). Trends between faces are barely tested. No measured case had a halogen, a precursor or a large ligand, or was on Mo or a compound."], "members": [{"member": "Cu(111)", "rev-vdW-DF2": 0.39, "r²SCAN+rVV10": 0.32, "optB88-vdW": 0.42, "RPBE": 0.42}, {"member": "Ni₂Al₃(10-11)", "rev-vdW-DF2": -0.09, "r²SCAN+rVV10": -0.17, "optB88-vdW": -0.13, "RPBE": 0.07}, {"member": "Rh(100)", "rev-vdW-DF2": -0.34, "r²SCAN+rVV10": -0.38, "optB88-vdW": -0.31, "RPBE": -0.32}, {"member": "RhAl(110)", "rev-vdW-DF2": -0.43, "r²SCAN+rVV10": -0.51, "optB88-vdW": -0.33, "RPBE": -0.35}], "agreement": {"margin": 0.05, "all methods but RPBE": {"on_each_member's_sign": {"agree": 4, "disagree": 0}, "on_each_pair's_order": {"agree": 5, "disagree": 0, "too_close_to_tell": 1}}, "all methods": {"on_each_member's_sign": {"agree": 3, "disagree": 1}, "on_each_pair's_order": {"agree": 5, "disagree": 0, "too_close_to_tell": 1}}, "r²SCAN+rVV10 against rev-vdW-DF2": {"on_each_member's_sign": {"agree": 4, "disagree": 0}, "on_each_pair's_order": {"agree": 6, "disagree": 0}, "mean_difference": -0.0675, "mean_absolute_difference_as_percent_of_the_mean_size": 21.6, "mean_absolute_difference_in_changes_between_members_as_percent_of_their_mean_size": 4.8}, "optB88-vdW against rev-vdW-DF2": {"on_each_member's_sign": {"agree": 4, "disagree": 0}, "on_each_pair's_order": {"agree": 5, "disagree": 0, "too_close_to_tell": 1}, "mean_difference": 0.03, "mean_absolute_difference_as_percent_of_the_mean_size": 16.0, "mean_absolute_difference_in_changes_between_members_as_percent_of_their_mean_size": 15.5}, "RPBE against rev-vdW-DF2": {"on_each_member's_sign": {"agree": 3, "disagree": 1}, "on_each_pair's_order": {"agree": 5, "disagree": 0, "too_close_to_tell": 1}, "mean_difference": 0.0725, "mean_absolute_difference_as_percent_of_the_mean_size": 23.2, "mean_absolute_difference_in_changes_between_members_as_percent_of_their_mean_size": 17.3}}}, {"quantity": "the barrier, as the rise from the reactants to the highest of them, the top and the products, in eV", "methods_and_checks": ["Plane-wave PAW DFT. rev-vdW-DF2 made the structures and vibrations, from starts that learned potentials proposed, and r²SCAN+rVV10, optB88-vdW and RPBE are single points on those structures. optB88-vdW is close kin to rev-vdW-DF2, so their agreement shows little, and RPBE has no dispersion, so it binds large fragments too weakly. A star marks what is adsorbed. Each fragment is alone in its cell on a clean face, where a film that grows is crowded and rough. Energies are electronic, with no zero-point energy unless they say so. Against 15 barriers of small molecules on Ru, Rh, Ir and NiAl, derived from measurements (three are those of functionals that match molecular beams, one of them RPBE), the mean absolute error was 0.41 eV (46% of the mean size) in rev-vdW-DF2, 0.50 (55%) in r²SCAN+rVV10, 0.35 (39%) in optB88-vdW and 0.16 (18%) in RPBE. On average rev-vdW-DF2 put the 7 from the gas 0.56 eV (77%) too low, the 5 splittings on the surface 0.29 eV (31%) too low and the 3 recombinations 0.28 eV (22%) too high. In rev-vdW-DF2, 29 differences between them of over 0.2 eV (0.87 on average) were 58% off, and 86% had the right sign. So rev-vdW-DF2 missed our pass mark (0.2 eV and 25%, with differences under 50% off and 85% right in sign). RPBE met it. Trends between faces are barely tested. No measured case had a halogen, a precursor or a large ligand, or was on Mo or a silicide."], "members": [{"member": "Cu(111)", "rev-vdW-DF2": 1.21, "r²SCAN+rVV10": 1.24, "optB88-vdW": 1.26, "RPBE": 1.27}, {"member": "Ni₂Al₃(10-11)", "rev-vdW-DF2": 1.18, "r²SCAN+rVV10": 1.16, "optB88-vdW": 1.19, "RPBE": 1.39}, {"member": "Rh(100)", "rev-vdW-DF2": 0.24, "r²SCAN+rVV10": 0.25, "optB88-vdW": 0.29, "RPBE": 0.26}, {"member": "RhAl(110)", "rev-vdW-DF2": 0.82, "r²SCAN+rVV10": 0.85, "optB88-vdW": 0.89, "RPBE": 0.94}], "agreement": {"margin": 0.05, "all methods but RPBE": {"on_each_member's_sign": {"agree": 4, "disagree": 0}, "on_each_pair's_order": {"agree": 5, "disagree": 0, "too_close_to_tell": 1}}, "all methods": {"on_each_member's_sign": {"agree": 4, "disagree": 0}, "on_each_pair's_order": {"agree": 5, "disagree": 1}}, "r²SCAN+rVV10 against rev-vdW-DF2": {"on_each_member's_sign": {"agree": 4, "disagree": 0}, "on_each_pair's_order": {"agree": 5, "disagree": 0, "too_close_to_tell": 1}, "mean_difference": 0.0125, "mean_absolute_difference_as_percent_of_the_mean_size": 2.6, "mean_absolute_difference_in_changes_between_members_as_percent_of_their_mean_size": 5.2}, "optB88-vdW against rev-vdW-DF2": {"on_each_member's_sign": {"agree": 4, "disagree": 0}, "on_each_pair's_order": {"agree": 5, "disagree": 0, "too_close_to_tell": 1}, "mean_difference": 0.045, "mean_absolute_difference_as_percent_of_the_mean_size": 5.2, "mean_absolute_difference_in_changes_between_members_as_percent_of_their_mean_size": 5.5}, "RPBE against rev-vdW-DF2": {"on_each_member's_sign": {"agree": 4, "disagree": 0}, "on_each_pair's_order": {"agree": 5, "disagree": 0, "too_close_to_tell": 1}, "mean_difference": 0.103, "mean_absolute_difference_as_percent_of_the_mean_size": 11.9, "mean_absolute_difference_in_changes_between_members_as_percent_of_their_mean_size": 19.3}}}]}